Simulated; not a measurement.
{"formula": "Ti13Sn3", "space_group": "Amm2", "property": "Mössbauer parameters", "of": {"nucleus": "119Sn"}, "method": {"name": "r²SCAN", "program": "dft", "known_error": "In our tests its isomer shifts missed 27 measured ones by 0.12 mm/s on average, and its splittings were typically a quarter off, and too large for tin(II)."}, "notes": ["The parameters are for atoms at rest. Velocities are for the γ ray of 23.87 keV. The splitting has the sign of eQVzz, for the excited level's tabulated quadrupole moment Q of −132 mb (Stone, IAEA, INDC(NDS)-0833, 2021). A site's number counts its element's sites in the structure's order.", "The hyperfine field rests on the calculated magnetic order, leaves out its orbital and dipolar parts, and isn't given as a value. At Sb in Pd₂MnSb it was 15% too large (Phys. Rev. C 13, OSTI 7362589).", "The isomer shift is against CaSnO₃ or SnO₂, from the density at the nucleus by a straight line that is fitted to the measured shifts of 27 sites. How well it ranks similar crystals hasn't been tested.", "Spin–orbit coupling is left out, which can move the gradients at and beside Sn. In our tests it moved some heavy elements' by next to nothing, and Bi's in Bi₂Se₃ by over half.", "The gradients are those of the magnetic state, whose order, uneven filling of the orbitals or slight distortion can give a site a gradient or an asymmetry that the structure's symmetry forbids.", "Where the asymmetry is near 1, the signs and Vzz's axis say little.", "The remaining notes are on the crystal's structure and ground state.", "r²SCAN can give a metal moments that are too large, or that the real one lacks, and can choose the wrong order."], "values": {"sites": {"Sn1": {"isomer_shift_mm_per_s": 1.5, "quadrupole_splitting_mm_per_s": -0.18, "Vzz_1e21_V_per_m2": 1.87, "asymmetry": 0.91, "Vzz_axis": "along c", "contact_hyperfine_field_T": null}, "Sn2": {"isomer_shift_mm_per_s": 1.5, "quadrupole_splitting_mm_per_s": -0.15, "Vzz_1e21_V_per_m2": 1.83, "asymmetry": 0.15, "Vzz_axis": "along c", "contact_hyperfine_field_T": null}}, "mean_isomer_shift_mm_per_s": 1.5}, "structure": {"cell": {"a": 9.466, "b": 5.722, "c": 10.554}, "sites": [["Ti", "2a", 0, 0, 0], ["Ti", "2a", 0, 0, 0.4847], ["Ti", "2b", 0.5, 0, 0.0016], ["Ti", "4c", 0.2426, 0, 0.6402], ["Ti", "4d", 0, 0.2439, 0.7572], ["Ti", "4e", 0.5, 0.2424, 0.7466], ["Ti", "8f", 0.2469, 0.2441, 0.894], ["Sn", "2b", 0.5, 0, 0.4887], ["Sn", "4c", 0.2482, 0, 0.1524]], "relaxed_in": "r²SCAN", "starting_structure": "a calculated one from the Alexandria database"}, "ground_state": {"method": "r²SCAN", "program": "dft", "energy_above_hull_meV_per_atom": 32, "magnetic_order": "antiferromagnetic"}, "notes_on_the_results": {"notes": ["At Sn1 the calculation gives a contact hyperfine field of size 0.5 T.", "At Sn2 the calculation gives a contact hyperfine field of size 2.6 T.", "By Löwdin's projections, Sn1's valence shell holds 1.38 s and 3.46 p electrons, of which the p orbital along the axis of Vzz holds 1.15 electrons, and the two across it 1.15 each on average; Sn2's valence shell holds 1.37 s and 3.43 p electrons, of which the p orbital along the axis of Vzz holds 1.13 electrons, and the two across it 1.15 each on average. These counts move charge from anions to cations, so they compare only between sites with like neighbours, and to about 0.03 electron. In our tests an imbalance of under 0.2 electron followed the gradient poorly. In a few test crystals an s electron was worth about +3.6 mm/s of shift, and a p electron −0.4."]}, "run_times": {"this_property": ["r²SCAN single point with electric field gradients, 2 runs (32 atoms, spin-polarised): 3.9 min (90 k-points) and 16 min (200 k-points) on 16 vCPUs.", "r²SCAN single point (32 atoms, 200 k-points, spin-polarised): 8.8 min on 16 vCPUs (AMD EPYC).", "Together these used 7.8 vCPU-hours."]}}